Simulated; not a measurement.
{"film": "amorphous In–Ga oxide (In:Ga = 1:1)", "defect": "an oxygen vacancy", "method": "Plane-wave PAW DFT in VASP 6.6.1, with the potentials In_d, Ga_d_GW, Zn, O and H, at 450 eV, in a periodic amorphous cell of about 72 metal atoms, made self-consistent at the one k-point (¼, ¼, ¼). Each run begins with a rough one in PBEsol, which in a charged cell gives a BRMIX warning, as it starts from neutral atoms. Every run is a single point at a structure that r²SCAN relaxed in our DFT code, in a cell that a learned potential had quenched. A defect's structure is a minimum from a search about one site. It needn't be the lowest there, nor its charge the stable one. The cell has one defect for about 100 O, and a uniform background cancels any charge. Its O are matched to the perfect film's by the least movement, which also names any vacant site, and a distance from the defect is from the nearest of that site and its H. The O K edge is the absorption of X-rays by one O's 1s electron, in the dipole approximation, as the mean of three polarisations. The cell is made self-consistent, without spin, with a whole 1s electron or half of one taken from that O and from the cell, in the meta-GGA r²SCAN or LAK. With that density held, the empty levels are found at four special k-points. A line's energy is its level, plus the cost in total energy of the whole hole in the same functional, plus one constant for each method, which puts crystalline ZnO's highest peak at 537.6 eV, the median of seven published spectra, which span 1.1 eV. Lines are Gaussians, 1 eV wide at half height, and there are no vibrations or excitations of a second electron. Everything is for 528 to 548 eV. The edge is where the cross-section first reaches 0.25 Mb, the mean energy is weighted by it, and a peak is a maximum that stands out by 3% of the highest. An initial-state shift is the depth of r²SCAN's 1s level with no hole, less the mean in the perfect cell. For that, the levels of the half of the atoms that lie furthest from the defect are aligned with the perfect cell's. The O is the hydroxyl's, or at a vacancy the one within 4 Å whose level the vacancy changes most, up or down. It's compared with the O at the same site of the perfect film. A film's spectrum would be the mean over all its O. The initial-state shifts aren't corrected for the charged defect's periodic images or background. In, Ga and Zn count as bonded to O within 2.65, 2.35 and 2.5 Å, and to H within 2.45, 2.2 and 2.25, and H to O within 1.3.", "film's_making": "The film is modelled by 8 cubic, periodic and stoichiometric cells of 180 atoms, with no surface and no hydrogen of their own. A learned potential cooled each from a melt, at 10 K/ps from 1,900 to 700 K, at no pressure. r²SCAN relaxed the cells to zero pressure, though a cube keeps a shear stress of about 1 GPa, and aged them: it put a vacancy (neutral, and +2) or a proton at each O, or a hydride beside each metal atom, relaxed, undid that and relaxed again, and kept any form that was over 0.04 eV lower with no O–O or metal–metal bond. A wider search can still find lower ones. A sputtered or ALD film isn't made so, and its structure may differ.", "known_errors": "At three sites in r²SCAN with a whole hole, a 3×3×3 mesh in place of the four k-points changed the cross-section by 1% on average, and moved the edge and peaks by at most 0.1 eV, though a faint peak can come or go. No larger cell was tried, and no second code has repeated a spectrum.", "lab_check": "Six measured peaks of crystalline β-Ga₂O₃, In₂O₃ and Mg(OH)₂ were compared with our nearest ones. On the scale that we had fixed beforehand, from the highest peaks of ZnO and MgO, r²SCAN's with a whole hole were 1.0 eV off on average, or 30% of the peaks' spacing, which misses our bar of 15%. That matched different peaks of MgO, so after seeing the spectra we set the scale here on ZnO alone. On it the miss is 0.5 eV (15%) with a whole hole in either functional, which is no fresh test. Half a hole does as well on the oxides, but gives no separate first peak in the hydroxide. The heights weren't checked, and we found no measured spectrum of a film like these or of a defect.", "series": "O K edges: oxygen vacancies in amorphous In–Ga oxide (In:Ga = 1:1)", "cell": {"name": "cell 4, site 163", "atoms_with_no_defect": "In36 Ga36 O108", "side_Å": 13.31, "film's_density_g/cm³": 6.02}, "charge": "+2", "metals_about_the_vacant_site_in_the_perfect_film": "In3", "atoms_within_4_Å_of_the_defect_or_described_below,_by_their_numbers_in_this_cell,_xyz_in_Å": "the vacant site: 0.00 0.00 0.00; O 163: -0.84 -1.43 -0.25; In 30: 1.02 -1.47 0.70; In 28: -2.32 0.13 0.07; In 20: 1.06 0.38 -2.16; O 176: 0.56 1.06 2.21; O 110: -0.92 1.26 -2.01; O 170: -1.52 2.12 0.55; O 167: 1.62 1.96 -0.91; O 136: 2.08 -1.31 -1.26; O 95: 2.79 -0.22 1.19; In 8: 2.27 1.87 1.12; Ga 50: -0.93 2.09 2.30; In 5: -0.17 3.16 -0.96; O 73: 0.60 -1.66 2.81; Ga 40: -1.85 -2.41 -1.65; O 96: -2.77 -0.69 2.01; O 125: -3.20 -1.14 -1.30; O 166: 0.27 -1.12 -3.48; Ga 49: 0.91 -0.03 3.66; O 157: 1.40 -3.48 0.81", "O": "atom 125", "is": "the most changed O within 4 Å", "neighbours_(and_how_many_O_each_metal_has)": "Ga at 1.87 Å (5 O), Ga at 1.89 Å (5 O), In at 2.07 Å (5 O)", "from_the_defect_Å": 3.64, "in_the_perfect_film": "Ga at 1.84 Å (4 O), Ga at 1.84 Å (4 O), In at 2.08 Å (5 O)", "moved_from_there_Å": 0.68, "initial-state_shift_in_r²SCAN_eV": -0.52, "of_which_the_change_from_the_perfect_film_eV": -0.73, "absorption_in_the_perfect_film": {"cross-section_in_Mb_at_every_0.5_eV_from_528_eV": {"r²SCAN, whole hole": "0.00 0.00 0.00 0.00 0.00 0.00 0.00 0.02 0.07 0.17 0.29 0.47 0.80 1.15 1.20 1.07 0.97 0.90 0.83 0.78 0.77 0.70 0.63 0.68 0.79 0.76 0.65 0.55 0.48 0.42 0.37 0.31 0.28 0.25 0.24 0.24 0.26 0.26 0.27 0.31 0.33", "r²SCAN, half a hole": "0.00 0.00 0.00 0.00 0.00 0.00 0.02 0.05 0.11 0.16 0.22 0.34 0.55 0.84 1.01 1.07 1.14 1.11 1.00 1.00 0.95 0.81 0.78 0.90 0.94 0.92 0.90 0.83 0.71 0.58 0.48 0.40 0.35 0.32 0.30 0.31 0.31 0.30 0.33 0.36 0.35", "LAK, whole hole": "0.00 0.00 0.00 0.00 0.00 0.00 0.00 0.02 0.08 0.17 0.28 0.46 0.79 1.15 1.22 1.10 0.97 0.85 0.78 0.75 0.74 0.67 0.60 0.66 0.76 0.71 0.61 0.52 0.45 0.41 0.37 0.31 0.27 0.24 0.22 0.23 0.25 0.25 0.27 0.30 0.32"}, "peaks_in_eV_(and_Mb)": {"r²SCAN, whole hole": "534.8 (1.22), 540.1 (0.79)", "r²SCAN, half a hole": "536.1 (1.15), 539.9 (0.94)", "LAK, whole hole": "534.8 (1.23), 540.1 (0.76)"}, "edge_eV": {"r²SCAN, whole hole": 532.86, "r²SCAN, half a hole": 533.15, "LAK, whole hole": 532.87}, "mean_energy_eV": {"r²SCAN, whole hole": 538.66, "r²SCAN, half a hole": 539.13, "LAK, whole hole": 538.6}}, "absorption_with_the_defect": {"cross-section_in_Mb_at_every_0.5_eV_from_528_eV": {"r²SCAN, whole hole": "0.00 0.00 0.00 0.00 0.01 0.04 0.08 0.15 0.24 0.36 0.51 0.73 0.91 0.91 0.80 0.76 0.73 0.70 0.70 0.66 0.57 0.57 0.61 0.64 0.63 0.66 0.69 0.65 0.61 0.59 0.58 0.59 0.56 0.51 0.43 0.35 0.31 0.29 0.29 0.30 0.31", "r²SCAN, half a hole": "0.00 0.00 0.00 0.01 0.03 0.07 0.12 0.18 0.24 0.32 0.44 0.62 0.83 0.89 0.83 0.83 0.80 0.82 0.84 0.75 0.68 0.69 0.70 0.68 0.72 0.78 0.84 0.82 0.74 0.71 0.72 0.71 0.71 0.67 0.56 0.46 0.40 0.36 0.36 0.36 0.36", "LAK, whole hole": "0.00 0.00 0.00 0.00 0.01 0.04 0.09 0.15 0.25 0.35 0.51 0.72 0.90 0.91 0.83 0.79 0.74 0.69 0.66 0.58 0.50 0.54 0.59 0.61 0.59 0.61 0.64 0.64 0.64 0.62 0.59 0.56 0.52 0.47 0.40 0.34 0.30 0.28 0.27 0.29 0.30"}, "peaks_in_eV_(and_Mb)": {"r²SCAN, whole hole": "534.2 (0.94), 540.9 (0.69)", "r²SCAN, half a hole": "534.3 (0.89), 536.9 (0.84), 541.1 (0.84)", "LAK, whole hole": "534.2 (0.93), 541.2 (0.64)"}, "edge_eV": {"r²SCAN, whole hole": 532.04, "r²SCAN, half a hole": 532.06, "LAK, whole hole": 532.02}, "mean_energy_eV": {"r²SCAN, whole hole": 539.0, "r²SCAN, half a hole": 539.36, "LAK, whole hole": 538.95}}, "change_from_the_perfect_film_eV": {"edge": {"r²SCAN, whole hole": -0.81, "r²SCAN, half a hole": -1.09, "LAK, whole hole": -0.84}, "mean energy": {"r²SCAN, whole hole": 0.34, "r²SCAN, half a hole": 0.23, "LAK, whole hole": 0.34}}, "run_times": ["r²SCAN ground state, with core levels and field gradients, in VASP, 2 runs (179 to 180 atoms): 631 to 800 s each on 16 vCPUs (AMD EPYC, Intel Xeon).", "r²SCAN single point with a core hole, and its absorption at that density, in VASP, 2 runs (179 to 180 atoms): 2,979 to 3,570 s each on 16 vCPUs (AMD EPYC, Intel Xeon).", "r²SCAN single point with half a core hole, and its absorption at that density, in VASP, 2 runs (179 to 180 atoms): 2,460 to 3,039 s each on 16 vCPUs (AMD EPYC).", "LAK single point with a core hole, and its absorption at that density, in VASP, 2 runs (179 to 180 atoms): 2,743 to 3,184 s each on 16 vCPUs (AMD EPYC).", "LAK ground state, with core levels and field gradients, in VASP, 2 runs (179 to 180 atoms): 837 to 901 s each on 16 vCPUs (AMD EPYC, Intel Xeon)."]}